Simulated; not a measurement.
{"material": "amorphous Si₅₈H₂₂C₁₅N₅ at 1.983 g/cm³", "family": "covalent amorphous films", "design": {"base": "Si", "second": "H", "second_percent": 22, "third": "C", "third_percent": 15, "fourth": "N", "fourth_percent": 5, "packing": 85}, "nominal_atomic_percent": {"C": 15.0, "H": 22.0, "N": 5.0, "Si": 58.0}, "method": "One cell of this glass, which learned potentials quenched from the melt and DFT then relaxed. One cell's values scatter about the glass's. Springs hindered gas molecules from forming while it was hot, and where there is Si they also hinder any O from bonding to C or H. The density is an input. So fast a quench leaves far more dangling bonds than a real film has, and the composition may really crystallise or unmix. VASP then calculated the cells in r²SCAN+rVV10 at one k-point, without spin. A cell counts as relaxed if no force is over 0.15 eV/Å. A learned potential proposes how the ions follow a strain or a field, and directions in which it slides are pinned. That can leave one cell's modulus a fifth too high. The moduli are Voigt's averages, an upper bound. Neighbours are counted within 0.4 Å of the sum of their covalent radii but not across four-membered rings, and their means are over the atoms other than hydrogen. The mean bond length averages each kind of bond's median, and leaves out bonds to hydrogen. The formation energy is from the elements' crystals and molecules, whose runs had their own cutoff and k-meshes, with no correction. The electrons' responses are plain r²SCAN's. The spectrum is of independent electrons on a finer mesh, with the empty bands raised by HSE06's shift. The index is at 633 nm, from ε∞ in a finite field, with that spectrum's dispersion. A defect's absorption can pull a cell's index below √ε∞.", "check_against_measurements": {"summary": "Against measurements on deposited films, at their measured densities, this method's mean error, and its root-mean-square error in a change, were: Young's modulus 15% high and 31% (9 cases, and 4 with no value); index 31% high and 76% (10 cases, and 7 with no value); dielectric constant κ 4% low and 23% (13 cases, and 1 with no value). Over amorphous materials of all sorts, they were 1% high and 2% for 50 bond lengths, and 1% high and 13% for 53 coordination numbers. The index did no better than predicting no change. No formation energy or thermal conductivity was compared.", "properties": {"Young's modulus": {"bar": "missed, with an error in a change of 31%, against a bar of 22% and 143% for predicting no change", "least_change_taken_as_resolved": "37%"}, "dielectric constant κ": {"bar": "missed, with an error in a change of 23%, against a bar of 15% and 40% for predicting no change", "least_change_taken_as_resolved": "27%"}, "mean bond length": {"bar": "missed, with an error in a change of 2.7% among films, against a bar of 2% and 22% for predicting no change", "least_change_taken_as_resolved": "4%"}, "mean coordination number": {"bar": "missed, with an error in a change of 13% (15% among films), against a bar of 10% and 69% for predicting no change", "least_change_taken_as_resolved": "17%"}}, "failed": {"refractive index": "an error in a change of 76%, against a bar of 3.5% and 18% for predicting no change"}}, "caution": "Some of these results are doubtful; see the notes after them.", "atoms_in_the_cell": {"C": 18, "H": 26, "N": 6, "Si": 69}, "density_g_per_cm3": 1.983, "youngs_modulus_gpa": 83.332, "mean_coordination": 3.86, "mean_bond_length_angstrom": 2.12, "formation_energy_ev_per_atom": 0.118, "pressure_gpa": -3.957, "bulk_modulus_gpa": 41.983, "shear_modulus_gpa": 35.637, "electronic_dielectric_constant": 9.074, "hse06_gap_between_levels_at_gamma_ev": 0.669, "failures": [], "structure_from_the_learned_potential": {"cubic_cell_side_angstrom": 12.377, "positions_angstrom": {"C": [[4.434, 6.32, 0.003], [2.419, 9.957, 6.141], [11.774, 9.929, 6.316], [0.969, 11.057, 8.872], [0.638, 2.792, 2.019], [1.053, 12.299, 4.691], [1.627, 7.706, 0.261], [3.289, 7.189, 7.075], [3.08, 0.214, 7.414], [5.511, 7.049, 9.355], [2.775, 6.336, 2.854], [1.691, 5.052, 0.159], [2.585, 6.393, 9.95], [10.923, 7.848, 0.495], [11.975, 6.491, 10.385], [0.917, 7.825, 4.762], [12.283, 5.974, 2.475], [0.996, 5.334, 7.896]], "H": [[4.402, 0.444, 4.199], [11.14, 7.178, 6.492], [5.494, 10.578, 1.506], [11.622, 2.842, 6.294], [11.536, 1.394, 3.588], [6.108, 0.417, 10.08], [10.299, 5.737, 4.414], [10.333, 5.664, 8.307], [5.086, 0.234, 12.254], [2.726, 2.068, 4.015], [2.805, 1.191, 1.21], [1.883, 1.099, 9.771], [8.012, 1.668, 11.426], [5.461, 3.962, 2.559], [5.831, 8.094, 6.827], [7.235, 8.821, 5.581], [9.619, 2.399, 6.331], [4.982, 11.019, 6.095], [4.222, 1.803, 10.614], [11.478, 3.901, 9.383], [0.403, 11.523, 1.786], [2.646, 10.296, 0.562], [5.647, 3.732, 0.033], [5.834, 10.241, 10.416], [3.565, 11.08, 3.89], [9.201, 12.315, 9.221]], "N": [[4.349, 9.7, 8.286], [11.303, 4.638, 0.203], [3.676, 8.888, 10.941], [3.697, 11.665, 10.174], [0.775, 8.253, 8.229], [9.2, 5.669, 11.832]], "Si": [[4.069, 3.962, 7.942], [5.608, 5.002, 9.454], [9.614, 8.959, 9.347], [7.793, 7.744, 4.711], [4.821, 0.46, 10.814], [10.449, 5.59, 2.934], [8.5, 5.612, 8.151], [10.361, 0.608, 9.896], [4.778, 8.015, 7.853], [1.568, 1.831, 0.653], [9.879, 11.032, 3.766], [6.053, 6.63, 0.877], [11.329, 1.918, 2.098], [3.983, 7.038, 3.972], [4.424, 10.106, 9.965], [10.856, 6.23, 11.878], [1.328, 0.604, 6.505], [1.191, 6.205, 3.836], [9.658, 7.615, 1.907], [9.457, 3.362, 2.304], [2.799, 6.339, 1.03], [12.214, 0.138, 0.807], [0.949, 9.801, 7.401], [11.971, 12.236, 8.196], [1.281, 6.416, 11.294], [7.807, 6.67, 11.748], [6.636, 2.421, 7.132], [0.674, 2.766, 5.862], [0.78, 9.177, 3.417], [1.903, 6.945, 8.275], [0.173, 7.744, 1.477], [11.9, 8.221, 9.536], [8.459, 1.594, 5.845], [11.101, 11.37, 11.523], [2.404, 3.645, 11.559], [7.496, 7.29, 9.522], [4.669, 4.546, 11.624], [7.709, 11.811, 3.534], [0.872, 1.765, 3.787], [3.794, 5.572, 6.134], [11.615, 8.216, 5.528], [7.857, 1.944, 3.558], [9.004, 2.507, 10.678], [1.49, 4.887, 6.027], [4.128, 7.216, 10.692], [2.249, 9.299, 11.905], [5.857, 3.201, 3.781], [6.08, 7.734, 3.033], [0.487, 10.17, 10.5], [2.618, 8.177, 5.576], [9.657, 4.044, 0.026], [2.268, 4.591, 9.253], [2.211, 10.798, 4.428], [3.823, 10.817, 6.995], [9.978, 9.298, 11.835], [0.319, 4.562, 1.291], [9.844, 8.679, 3.965], [7.983, 5.742, 5.913], [2.41, 12.238, 9.136], [8.009, 8.763, 0.678], [12.012, 10.954, 4.666], [4.175, 1.842, 4.639], [8.829, 11.656, 5.797], [10.359, 10.619, 7.409], [4.261, 1.746, 7.012], [7.599, 3.624, 8.991], [6.18, 4.376, 5.779], [6.647, 9.959, 2.223], [11.821, 5.277, 8.929]]}}, "structure_relaxed_by_dft": {"cubic_cell_side_angstrom": 12.377, "positions_angstrom": {"C": [[4.433, 6.204, 0.045], [2.442, 9.92, 6.137], [11.794, 9.916, 6.32], [0.991, 11.033, 8.875], [0.627, 2.757, 2.066], [1.075, 12.282, 4.679], [1.663, 7.681, 0.298], [3.326, 7.111, 7.056], [3.108, 0.171, 7.412], [5.512, 7.002, 9.404], [2.784, 6.373, 2.884], [1.667, 5.031, 0.193], [2.6, 6.357, 9.984], [10.971, 7.86, 0.524], [11.988, 6.483, 10.399], [0.918, 7.783, 4.793], [12.288, 5.968, 2.511], [1.029, 5.287, 7.933]], "H": [[4.369, 0.39, 4.264], [11.105, 7.188, 6.541], [5.57, 10.736, 1.33], [11.62, 2.808, 6.335], [11.457, 1.361, 3.587], [6.148, 0.381, 9.984], [10.28, 5.697, 4.436], [10.572, 5.735, 8.18], [5.159, 0.322, 12.192], [2.777, 2.149, 4.083], [2.823, 1.191, 1.203], [1.921, 1.07, 9.788], [8.017, 1.652, 11.354], [5.312, 3.818, 2.451], [5.864, 8.087, 6.87], [7.107, 9.025, 5.486], [9.598, 2.58, 6.259], [5.034, 10.961, 6.134], [4.271, 1.789, 10.475], [11.476, 3.898, 9.403], [0.381, 11.615, 1.77], [2.629, 10.303, 0.578], [5.549, 3.58, 0.077], [5.865, 10.186, 10.413], [3.612, 11.065, 3.91], [9.186, 12.364, 9.191]], "N": [[4.32, 9.636, 8.315], [11.278, 4.64, 0.225], [3.702, 8.851, 10.989], [3.735, 11.629, 10.178], [0.822, 8.228, 8.234], [9.184, 5.717, 11.866]], "Si": [[4.034, 3.84, 8.094], [5.589, 4.934, 9.515], [9.637, 8.964, 9.345], [7.671, 7.907, 4.664], [4.873, 0.454, 10.744], [10.434, 5.614, 2.95], [8.142, 5.668, 8.062], [10.374, 0.626, 9.856], [4.794, 7.955, 7.878], [1.578, 1.826, 0.655], [9.939, 11.084, 3.733], [6.088, 6.38, 0.992], [11.284, 1.908, 2.071], [3.931, 7.417, 3.736], [4.444, 10.053, 9.989], [10.854, 6.247, 11.886], [1.358, 0.581, 6.504], [1.186, 6.171, 3.883], [9.686, 7.654, 1.934], [9.441, 3.389, 2.291], [2.814, 6.287, 1.038], [12.209, 0.185, 0.738], [0.976, 9.778, 7.399], [11.993, 12.219, 8.194], [1.283, 6.404, 11.323], [7.808, 6.798, 11.848], [6.617, 2.496, 7.057], [0.668, 2.733, 5.892], [0.815, 9.15, 3.429], [1.938, 6.9, 8.3], [0.206, 7.728, 1.495], [11.914, 8.187, 9.52], [8.476, 1.698, 5.803], [11.136, 11.378, 11.471], [2.341, 3.617, 11.569], [7.489, 7.325, 9.607], [4.627, 4.451, 11.661], [7.743, 11.881, 3.525], [0.773, 1.757, 3.801], [3.791, 5.345, 6.35], [11.611, 8.191, 5.559], [7.854, 1.99, 3.521], [9.009, 2.535, 10.647], [1.491, 4.844, 6.056], [4.142, 7.158, 10.767], [2.273, 9.273, 11.933], [5.806, 3.178, 3.701], [6.076, 7.888, 2.854], [0.505, 10.129, 10.491], [2.63, 8.134, 5.603], [9.619, 4.084, 0.016], [2.244, 4.539, 9.324], [2.245, 10.765, 4.406], [3.847, 10.761, 7.007], [10.014, 9.323, 11.872], [0.292, 4.56, 1.316], [9.838, 8.71, 4.007], [7.809, 5.881, 5.859], [2.441, 12.205, 9.147], [8.096, 8.827, 0.697], [12.033, 10.909, 4.656], [4.177, 1.81, 4.655], [8.883, 11.756, 5.765], [10.365, 10.617, 7.398], [4.279, 1.707, 7.022], [7.547, 3.617, 8.968], [6.009, 4.451, 5.65], [6.663, 10.095, 2.128], [11.811, 5.271, 8.922]]}}, "notes_on_the_results": {"known_limit": "A later test found that the cells of amorphous Si₅₈H₂₂C₁₅N₅ at 1.983 g/cm³ (a packing of 85) have partly unmixed. On average, Si is 81% of the atoms in a cell's richer half and 41% in the other, where a random mix would give about 66% and 51%. The means over the cells may therefore depend on their size, and needn't be a uniform film's. "}, "run_times": ["melt and quenches on learned NEPs in LAMMPS, and an anneal on PET-MAD-S 1.6, 6 runs (117 to 119 atoms): 3,050 to 3,279 s each on 4 vCPUs (Intel Xeon).", "r²SCAN+rVV10 relaxation in VASP, 6 runs (117 to 119 atoms): 724 to 2,940 s each on 16 vCPUs (AMD EPYC).", "r²SCAN response to a field in VASP, 2 runs (119 atoms): 3,110 to 3,461 s each on 16 vCPUs (AMD EPYC).", "r²SCAN+rVV10 force constants in VASP (119 atoms): 1,026 s on 16 vCPUs (AMD EPYC).", "r²SCAN+rVV10 elastic constants in VASP, 6 runs (117 to 119 atoms): 1,051 to 4,948 s each on 16 vCPUs (AMD EPYC).", "HSE06 levels in VASP, 4 runs (117 to 119 atoms): 102 to 364 s each on 16 vCPUs (AMD EPYC, Intel Xeon).", "r²SCAN optical spectrum in VASP, 4 runs (117 to 119 atoms): 715 to 1,388 s each on 16 vCPUs (AMD EPYC).", "r²SCAN+rVV10 force constants in VASP, with no result: 588 s on 16 vCPUs (AMD EPYC).", "r²SCAN response to a field in VASP, with no result, 2 runs: 80 to 121 s each on 16 vCPUs (AMD EPYC, Intel Xeon)."]}